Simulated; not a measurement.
{"formula": "Nd2O2(O2)", "space_group": "C2/m", "property": "phonon spectrum", "method": {"name": "harmonic phonons by finite displacements in r²SCAN", "program": "Our DFT code for the forces and phonopy 4.13 for the interpolation, with our own scripts for the force constants and sums", "known_error": "In our tests of r²SCAN on insulators without moments, the highest optical frequency at Γ, without any longitudinal shift, was typically 1.3% from the measured one (91 crystals) and the entropy at 298 K 1.2% (62), with nine in ten within about 6 and 4%, but one soft polar mode was 30% too low."}, "notes": ["The force constants are from frozen waves at 14 distinct wavevectors, on a superlattice that is at least 15 Å across.", "The LO–TO splitting is from Born charges and ε∞ found by perturbation theory in our DFT code with r²SCAN.", "The sums over the modes are given whether or not the crystal survives to each temperature, and leave out anharmonicity and thermal expansion.", "The sums also lack the part of the 4f electrons that are held in the core.", "An instability between the calculated wavevectors could be missed, as could a weak one to a uniform strain.", "The Debye temperature is that of a Debye spectrum with the same mean frequency, and can lie far from the usual one, which rests on the sound waves.", "The dispersion's lines are in the reciprocal axes of the conventional cell, and run from Γ up to the wave that doubles the primitive cell. A point with * is interpolated, which is least sure for the lowest branches, and can make a real mode imaginary. At ζ = 0 the longitudinal modes have their shift for that direction.", "Wavevectors q are in the reciprocal axes of the conventional cell.", "Our tests of these vibrations against measurement had no crystal with a partly filled 4f shell in the core.", "The remaining notes are on the crystal's structure and ground state.", "Nd is calculated as trivalent, with its 4f electrons held in the core, so their moment and levels are left out. Its PAW file is pslibrary's, regenerated with an added f projector that was set by agreement with VASP.", "The gap in r²SCAN is usually too narrow, but the 4f levels that are left out, above all Pr's and Tb's, can really lie inside a wide gap, and make the real one narrower still."], "values": {"has_imaginary_modes": false, "highest_frequency_cm-1": 864, "optical_frequencies_at_gamma_cm-1": [104, 104, 205, 213, 233, 265, 314, 315, 393, 393, 418, 435, 436, 438, 864], "frequencies_at_zone_boundary_cm-1": {"q = (0, 0, 1/2)": [58, 65, 89, 91, 123, 149, 215, 233, 313, 318, 393, 395, 402, 420, 430, 435, 518, 863], "q = (1/2, 1/2, 0)": [86, 126, 133, 140, 187, 207, 216, 257, 287, 293, 308, 348, 364, 370, 419, 502, 525, 862], "q = (1/2, 1/2, 1/2)": [88, 104, 121, 127, 197, 215, 227, 248, 284, 297, 338, 345, 347, 370, 421, 496, 528, 862], "q = (1, 0, 0)": [99, 112, 138, 141, 190, 201, 202, 277, 294, 319, 331, 341, 357, 367, 430, 482, 508, 862], "q = (1, 0, 1/2)": [107, 122, 122, 130, 190, 209, 225, 274, 276, 302, 324, 351, 362, 364, 431, 478, 516, 862]}, "dispersion_cm-1": {"(ζ, 0, 0)": {"ζ = 0": [0, 0, 0, 104, 104, 205, 233, 249, 298, 314, 315, 393, 418, 435, 436, 438, 547, 864], "ζ = 1/4*": [38, 43, 67, 108, 122, 199, 238, 245, 296, 312, 320, 384, 389, 424, 434, 467, 541, 863], "ζ = 1/2": [72, 79, 121, 123, 155, 187, 228, 252, 302, 305, 322, 354, 376, 403, 433, 483, 529, 863], "ζ = 3/4*": [93, 102, 133, 146, 182, 189, 208, 268, 298, 316, 322, 345, 361, 379, 432, 485, 516, 862], "ζ = 1": [99, 112, 138, 141, 190, 201, 202, 277, 294, 319, 331, 341, 357, 367, 430, 482, 508, 862]}, "(0, ζ, 0)": {"ζ = 0": [0, 0, 0, 104, 104, 205, 213, 265, 294, 314, 315, 393, 418, 435, 436, 438, 559, 864], "ζ = 1/4*": [59, 67, 111, 119, 145, 193, 215, 260, 274, 300, 328, 361, 386, 412, 421, 496, 544, 863], "ζ = 1/2": [108, 115, 136, 171, 181, 182, 217, 230, 283, 309, 332, 334, 355, 380, 428, 508, 513, 863], "ζ = 3/4*": [121, 125, 135, 169, 186, 188, 208, 254, 296, 309, 335, 341, 344, 355, 438, 500, 502, 862], "ζ = 1": [99, 112, 138, 141, 190, 201, 202, 277, 294, 319, 331, 341, 357, 367, 430, 482, 508, 862]}, "(0, 0, ζ)": {"ζ = 0": [0, 0, 0, 104, 104, 205, 213, 233, 314, 315, 390, 393, 402, 418, 435, 436, 518, 864], "ζ = 1/8*": [19, 22, 35, 103, 103, 199, 215, 233, 314, 315, 392, 393, 399, 421, 434, 435, 518, 864], "ζ = 1/4*": [37, 41, 69, 99, 100, 185, 215, 233, 313, 316, 393, 395, 397, 425, 431, 435, 518, 864], "ζ = 3/8*": [52, 57, 91, 94, 105, 165, 215, 233, 313, 317, 393, 395, 400, 423, 430, 435, 518, 863], "ζ = 1/2": [58, 65, 89, 91, 123, 149, 215, 233, 313, 318, 393, 395, 402, 420, 430, 435, 518, 863]}}, "density_of_states": {"bin_width_cm-1": 50, "percent_of_modes": [1, 6, 15, 10, 10, 9, 14, 12, 7, 4, 8, 0, 0, 0, 0, 0, 0, 6]}, "mean_frequency_cm-1": 311, "mean_frequency_by_element_cm-1": {"Nd": 148, "O": 393}, "debye_temperature_of_the_mean_frequency_K": 597, "widest_gap_cm-1": 302, "branch_groups": [{"branches": 17, "range_cm-1": [0, 559], "kinetic_energy_percent": {"O": 65, "Nd": 35}}, {"branches": 1, "range_cm-1": [861, 864], "kinetic_energy_percent": {"O": 100}}], "zero_point_energy_meV_per_atom": 57.9, "vibrational_free_energy_meV_per_atom": {"50 K": 58, "100 K": 56, "200 K": 46, "298 K": 27, "600 K": -68, "1000 K": -251}, "vibrational_entropy_J_per_K_mol_atoms": {"50 K": 1.4, "100 K": 5.5, "200 K": 14.5, "298 K": 22.0, "600 K": 37.4, "1000 K": 49.7}, "isochoric_heat_capacity_J_per_K_mol_atoms": {"50 K": 3.3, "100 K": 9.1, "200 K": 16.8, "298 K": 20.3, "600 K": 23.5, "1000 K": 24.4}, "isochoric_specific_heat_at_298_K_J_per_g_K": 0.345, "mean_on_site_force_constant_N_per_m": {"Nd": 228, "O": 173}, "rms_displacement_along_one_axis_at_298_K_Å": {"Nd": 0.065, "O": 0.081}, "rms_displacement_along_one_axis_at_0_K_Å": {"Nd": 0.031, "O": 0.057}, "rms_displacement_by_axis_at_298_K_Å": {"Nd": {"a": 0.065, "b": 0.065, "c": 0.065}, "O": {"a": 0.08, "b": 0.082, "c": 0.081}}}, "structure": {"cell": {"a": 6.719, "b": 4.035, "c": 6.518, "beta": 97.93}, "sites": [["Nd", "4i", 0.1984, 0, 0.2311], ["O", "4i", 0.1525, 0, 0.8583], ["O", "4i", 0.4226, 0, 0.5714]], "relaxed_in": "r²SCAN", "starting_structure": "a calculated one from the Materials Project"}, "ground_state": {"method": "r²SCAN", "program": "our DFT code", "energy_above_hull_meV_per_atom": 0, "magnetic_order_without_4f_moments": "none"}, "notes_on_the_results": {"notes": ["The optical frequencies at Γ are without the shift of the longitudinal modes, which takes none above the highest.", "The zone's boundary is listed only where a wave doubles the cell. The softest mode there has 89% of its kinetic energy on Nd and 11% on O, and moves the atoms mostly along b. Nd moves furthest."]}, "run_times": {"this_property": ["Our DFT code, r²SCAN single point, 107 runs: from 10 s (6 atoms, 128 k-points) to 59 s (24 atoms, 32 k-points) on 4 vCPUs (AMD EPYC), summing to 61 min.", "Our DFT code, r²SCAN DFPT permittivity and Born charges with their ground state (6 atoms, 108 k-points): 18 s on 16 vCPUs (AMD EPYC).", "phonopy, phonon spectrum and thermal properties from given force constants (6 atoms): 2 s on 4 vCPUs (AMD EPYC).", "phonopy, phonon density of states from given force constants (6 atoms): 2 s on 4 vCPUs (AMD EPYC).", "phonopy, phonon dispersion from given force constants (6 atoms): 1 s on 4 vCPUs (AMD EPYC).", "Together these used 4.2 vCPU-hours."]}}